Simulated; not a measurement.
{"material": "amorphous Ti₄₈Lu₄₀Zr₁₂ oxide", "nominal_atomic_percent": {"Lu": 14.29, "O": 64.29, "Ti": 17.14, "Zr": 4.29}, "how_its_cells_were_made": "The learned potential PET-MAD-S 1.6 cooled 6 melts of about 98 atoms (starting temperature 3500 to 4400 K) at 77 to 97 K/ps, with its pressure corrected to DFT's, to 45% of their starting temperature, and then to 300 K in a few ps. VASP, in r²SCAN+rVV10 without spin, then relaxed each glass's atoms and volume at 0 K. Springs kept the hot anions from pairing. So fast a quench leaves more disorder than a real glass has, and the composition may really crystallise or unmix.", "cells": 6, "density": {"method": "The volume that VASP's r²SCAN+rVV10 gave after the learned potential's quench.", "known_error": "It was 4% from the measured density (root mean square) in 45 oxide glasses and dense films.", "g_per_cm3": 6.42}, "thermal_conductivity": {"method": "Calculated by the harmonic theory of Allen and Feldman, in r²SCAN+rVV10 without spin, by our plane-wave PAW DFT code. That relaxed each cell's atoms again at its volume, to 0.003 eV/Å, and found its force constants by perturbation theory, at 500 eV and Γ. They were interpolated to 4×4×4 wavevectors, with the long-ranged forces of the Born charges. A mode's diffusivity sums its couplings to the others by the heat flux, and we gave that sum's delta function a Gaussian's standard deviation of 1.1 to 1.2 meV, which is four spacings of the lower half of the modes. The modes have Bose–Einstein statistics, and the structure is frozen at every temperature. Anharmonicity, the long free paths of sound waves, any electrons' heat and a film's interfaces are left out.", "known_error": "It usually reads low, and it failed its check on films. For about 55 bulk oxide glasses at room temperature, it gave a median 0.8 of the measured value, and 0.65 to 1.1 for eight in ten. About a quarter of those were measured as diffusivities, which we multiplied by our own heat capacities. For 19 oxide and nitride films the median was 0.8 too, but that range was 0.5 to 1.6, and it predicted the changes between one laboratory's films no better than assuming none. In–Zn and In–Ga–Zn oxides read 0.45 to 0.75, and no oxide of Hf or Zr could be checked. Other temperatures are nearly unchecked, and the cold values can be much lower still, as Si₃N₄'s was at 100 K.", "numerical_tests": "In tests on three to fourteen oxide cells each, other k-points, a higher cutoff or HSE06 moved the value at 300 K by under 2%. Twice the atoms moved Al₂O₃'s by 2%, and SiO₂'s by −1 ± 8%. VASP's force constants, with our own sum, agreed within 3% in two cells.", "cautions": ["Some of these results are doubtful; see the notes after them."], "at_300_k_w_per_m_k": 0.856, "its_standard_error_over_the_cells": 0.01, "by_cell_at_300_k_w_per_m_k": {"1": 0.858, "2": 0.883, "3": 0.834, "4": 0.836, "5": 0.837, "6": 0.89}, "thermal_diffusivity_at_300_k_mm2_per_s": 0.335, "by_temperature_w_per_m_k": {"100 K": 0.391, "150 K": 0.562, "200 K": 0.692, "250 K": 0.788, "300 K": 0.856, "400 K": 0.943, "500 K": 0.991, "600 K": 1.02}, "notes_on_the_results": {"cautions": ["In cell 3, some interpolated modes away from Γ are imaginary, and are left out."]}}, "minimum_thermal_conductivity": {"method": "Cahill and Pohl's formula, for comparison, with the speeds of sound from Voigt's averages of VASP's r²SCAN+rVV10 elastic constants. For those a learned potential proposed how the ions follow a strain.", "known_error": "For about 75 oxides and nitrides, the value at 300 K was a median 1.0 times the measured one, and 0.7 to 1.6 for eight in ten. Such cells' Young's moduli average about a fifth under the measured ones, so the speeds are probably a tenth low.", "longitudinal_and_transverse_speeds_km_per_s": [4.99, 2.65], "at_300_k_w_per_m_k": 0.96, "at_high_temperature_w_per_m_k": 1.1}, "thermodynamics": {"method": "Our harmonic sums over the same r²SCAN+rVV10 modes of our DFT code, at constant volume.", "known_error": "They weren't checked against measurements. They leave out anharmonicity, expansion, the glass transition and the configurational entropy.", "heat_capacity_j_per_g_k": {"100 K": 0.16, "150 K": 0.245, "200 K": 0.312, "250 K": 0.362, "300 K": 0.398, "400 K": 0.444, "500 K": 0.47, "600 K": 0.486}, "vibrational_entropy_at_300_k_j_per_k_and_mole_of_atoms": 19.6, "zero_point_energy_mev_per_atom": 68.5}, "vibrations": {"method": "Our sums over the same harmonic r²SCAN+rVV10 modes and Allen–Feldman diffusivities of our DFT code, with the cells pooled. A participation ratio is 1 where all atoms share a mode's energy equally.", "known_error": "They weren't checked against measurements. In four cells of various glasses, VASP's wavenumbers agreed within about 5 cm⁻¹ (root mean square). So small a cell describes the lowest band poorly, and overstates a localised mode's participation ratio.", "columns": ["per cent of the modes", "their mean diffusivity in mm²/s", "per cent of the conductivity at 300 K", "their mean participation ratio at Γ", "per cent of the infrared intensity at Γ, by the Born charges of every cell"], "by_wavenumber_per_cm": {"0 to 50": [1.7, 0.819, 5.6, 0.14, 0.1], "50 to 100": [7.5, 0.441, 13.0, 0.17, 0.8], "100 to 150": [8.7, 0.346, 11.6, 0.24, 1.6], "150 to 200": [8.2, 0.33, 10.1, 0.38, 3.9], "200 to 250": [8.4, 0.321, 9.6, 0.41, 6.4], "250 to 300": [8.0, 0.309, 8.5, 0.42, 7.5], "300 to 350": [8.1, 0.308, 8.1, 0.41, 10.1], "350 to 400": [7.5, 0.303, 7.0, 0.39, 12.1], "400 to 450": [7.4, 0.297, 6.2, 0.37, 10.3], "450 to 500": [7.3, 0.284, 5.4, 0.36, 12.2], "500 to 550": [6.4, 0.283, 4.3, 0.33, 9.7], "550 to 600": [5.1, 0.302, 3.3, 0.3, 8.4], "600 to 650": [4.2, 0.315, 2.6, 0.31, 5.6], "650 to 700": [3.1, 0.322, 1.8, 0.28, 3.4], "700 to 750": [3.0, 0.305, 1.4, 0.25, 2.4], "750 to 800": [2.5, 0.238, 0.8, 0.16, 2.7], "800 to 850": [1.8, 0.204, 0.4, 0.11, 1.4], "850 to 900": [0.9, 0.126, 0.1, 0.05, 1.0], "900 to 950": [0.2, 0.197, 0.0, 0.04, 0.4]}}, "dielectric_response": {"method": "Perturbation theory in r²SCAN+rVV10 by our DFT code, on a shifted 2×2×2 mesh, with the ions' part from the harmonic modes at Γ. One soft mode can dominate that part in a cell, so these are medians over every cell.", "known_error": "These weren't themselves checked against measurements. In 356 oxide cells both constants were a median 2% above those of a method in VASP, whose static constant erred by about 25% against measured oxides. That one was 1.6 to 1.8 times too high for five of nine films with much La or Zr, and only 0.4 to 0.6 of the four highest measured constants, those of Nb₂O₅, SrTa₂O₆, LaLuO₃ and a bismuth borate.", "electronic_dielectric_constant": 4.72, "static_dielectric_constant": 22.4, "mean_born_charges_e": {"Lu": 3.9, "O": -2.48, "Ti": 4.77, "Zr": 5.21}}, "run_times": ["r²SCAN+rVV10 relaxation, perturbation theory with a field and Allen–Feldman sums in our DFT code, 6 runs (98 to 101 atoms): 445 to 784 s each on 16 vCPUs (AMD EPYC)."]}